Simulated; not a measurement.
{"formula": "InAlP2", "space_group": "I-42d", "property": "point defect", "of": {"defect": "V on In's site"}, "method": {"name": "r²SCAN supercell at one k-point, searched from several starting structures in PBEsol, corrected for its size, and set against HSE06's band edges", "program": "VASP 6.6.1, with our DFT code for the band edges and the permittivity, and pydefect 0.10.1 for the correction", "known_error": "Twenty-nine levels of Ti to Cu, nearly all in tetrahedral semiconductors, were 0.2 eV from measured ones on average, but both in gaps of over 3.5 eV were 0.8 too high; formation energies were 0.5 eV off for Schottky and Frenkel pairs, nearly all in halides, and a like calculation of neutral oxygen vacancies was 0.8 eV off."}, "notes": ["Charges from +2 to −4 were calculated, in a supercell of 48 atoms whose images lie 10.6 Å apart. There, at one mean-value k-point, away from Γ, VASP relaxed 33 defect structures with PBEsol, and then, with r²SCAN, the best at each charge that the defect held. A relaxation stops, often at its first step in the second functional, once it is predicted to gain under 4 meV more in the first or 8 meV in the second, and that gain is counted. One that runs out of steps may have up to 50 meV left. The size correction (after Kumagai and Oba) uses a static permittivity of 10.9 to 11.1 by axis.", "Where V has a partly filled d or f shell, its levels are less sure, since r²SCAN misplaces such a shell.", "The remaining notes are on the crystal's structure and ground state.", "The gap in r²SCAN is typically 20 to 30% too narrow, by our tests."], "caution": "Some of these results are doubtful; see the notes after them.", "values": {"host_band_gap_eV": 2.36, "stable_charges": [1, 0, -1], "transition_levels": [{"charges": "+1/0", "above_valence_band_eV": 0.28, "below_conduction_band_eV": 2.08}, {"charges": "0/-1", "above_valence_band_eV": 1.91, "below_conduction_band_eV": 0.45}], "formation_energy_with_fermi_level_at_valence_band_top_eV": {"+2": 1.34, "+1": 1.2, "0": 1.48, "-1": 3.38, "-2": 6.23}, "formation_energy_with_fermi_level_in_mid_gap_eV": 1.48, "growth_for_these_energies": {"favours_the_defect": "most", "chemical_potentials_from_elements_at_0_K_eV": {"V": -1.08, "In": 0.0}, "in_equilibrium_with": ["solid AlP from the Materials Project", "solid VP from the Materials Project"]}, "unpaired_electrons": {"+1": 1, "0": 2, "-1": 3}, "capture_of_a_carrier": {"charge_before": -1, "captures": "hole", "zero_phonon_line_eV": 1.91, "relaxation_energy_eV": 0.18, "mean_phonon_energy_meV": 32, "huang_rhys_factor": 5.7, "classical_barrier_to_nonradiative_capture_eV": 4.02, "emission_peak_if_radiative_eV": 1.72, "emission_width_at_300_K_eV": 0.24}}, "structure": {"cell": {"a": 5.691, "c": 11.327}, "sites": [["In", "4a", 0, 0, 0], ["Al", "4b", 0, 0, 0.5], ["P", "8d", 0.2773, 0.25, 0.125]], "relaxed_in": "r²SCAN", "starting_structure": "a calculated one from the Alexandria database"}, "ground_state": {"method": "r²SCAN", "program": "our DFT code", "energy_above_hull_meV_per_atom": 0, "magnetic_order": "none"}, "notes_on_the_results": {"notes": ["Aligned by the mean electrostatic potential, HSE06's valence-band top lies 0.28 eV below r²SCAN's, and its conduction-band bottom 0.07 eV above r²SCAN's, whose gap is 2.00 eV with the supercell's settings. Unless it is said below, a deep level stays put while those edges move, so its depth changes by that edge's shift.", "At a charge of +1, with one unpaired electron and 82% of the atoms' spin on one V, it has 4 P at 2.37 Å, where In had 4 P at 2.55 Å. At a charge of 0, with two unpaired electrons and 88% of the atoms' spin on one V, it has 4 P at 2.42 Å, where In had 4 P at 2.55 Å. At a charge of −1, with three unpaired electrons and 89% of the atoms' spin on one V, it has 4 P at 2.45 Å, where In had 4 P at 2.55 Å.", "At a charge of −1 the defect can capture a hole from the valence-band top, which frees 1.91 eV. The atoms then move, by 2.0 amu^½ Å in mass-weighted distance, and give 0.18 eV to phonons, so the emission peaks at 1.72 eV. Of that relaxation, 0.05 eV is the correction for the cell's size, mostly for the ions' polarisation beyond it. The motion and its forces are only those within the cell. By the forces that set off that motion, the phonons' mean energy is 32 meV, and so the Huang–Rhys factor is 5.7. That makes the band 0.18 eV wide at half its height in the cold, and 0.24 eV at 300 K. The two states' parabolas cross 4.0 eV up, which is the classical barrier to capture without light. Any error in HSE06's gap passes into these energies. Stiff modes rule the phonons' mean energy, so the Huang–Rhys factor is a lower bound. This isn't the light of a transition within V's own d or f shells, which wasn't calculated. In our tests in GaN, this method's emission peaks were 0.15 to 0.9 eV too low.", "With the Fermi level at the valence-band top, the formation energy is 9.46 eV at a charge of −3. By these runs that charge is never stable, and in a larger cell the defect may not keep it.", "At a charge of +2, where it isn't stable, the last carriers may be the band's own, which only so small a cell holds near the defect. The level (+1/0) lies inside r²SCAN's own valence band, and would leave the gap if it moved with that edge to HSE06's. Only the nearest neighbours are listed, so longer bonds may be left out."]}, "run_times": {"this_property": ["Our DFT code, r²SCAN single point (8 atoms, 75 k-points): 5 s on 4 vCPUs (AMD EPYC).", "Our DFT code, HSE06 single point with band energies (8 atoms, 75 k-points, bands at 3 k-points): 38 s on 16 vCPUs (AMD EPYC).", "Our DFT code, r²SCAN single point with band energies (8 atoms, 5×5×5 k-mesh, bands at 4 k-points): 6 s on 4 vCPUs (AMD EPYC).", "Our DFT code, r²SCAN DFPT Γ-point phonons, permittivity and Born charges with their ground state (8 atoms, 75 k-points, 7×7×7 k-mesh for the density and further k-points of its own for the field's response): 26 s on 16 vCPUs (AMD EPYC).", "pydefect, finite-size charge corrections, 34 runs: 2 to 3 s each on 4 vCPUs (AMD EPYC), summing to 69 s.", "Its runs, timed or not, include those on the perfect crystal, and any on an element, but not those behind its hull of competing phases."]}}